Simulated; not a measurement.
{"formula": "VMn3P4", "space_group": "Pm", "property": "electric field gradients and quadrupole couplings", "method": {"name": "r²SCAN", "program": "dft", "known_error": "In our tests on 74 crystals, none a known magnet or with a U, 83 quadrupole couplings lay typically 10% from the measured ones, but small ones can be far off, and in four salts with nearly degenerate d orbitals Fe's Mössbauer splittings were mostly 1.6 to 3 times too large."}, "notes": ["The gradients are for atoms at rest. Vzz is the tensor's principal value of largest size. A coupling is the size of eQVzz/h, for the isotope's tabulated quadrupole moment Q (Stone, IAEA, INDC(NDS)-0833, 2021). A site's number counts its element's sites in the structure's order.", "The gradients are those of the magnetic state, whose order, uneven filling of the orbitals or slight distortion can give a site a gradient or an asymmetry that the structure's symmetry forbids. Where it makes a site's atoms differ, the largest is given. An NQR line leaves out the hyperfine field of that order, which would split it.", "The remaining notes are on the crystal's structure and ground state.", "r²SCAN can give a metal moments that are too large, or that the real one lacks, and can choose the wrong order."], "caution": "Some of these results are doubtful; see the notes after them.", "structure": {"cell": {"a": 5.401, "b": 3.283, "c": 6.008, "beta": 90.09}, "sites": [["V", "1a", 0, 0, 0], ["Mn", "1a", 0.4991, 0, 0.0904], ["Mn", "1b", 0.4895, 0.5, 0.5052], ["Mn", "1b", 0.9895, 0.5, 0.5897], ["P", "1a", 0.2003, 0, 0.3724], ["P", "1a", 0.6954, 0, 0.7177], ["P", "1b", 0.2944, 0.5, 0.872], ["P", "1b", 0.7845, 0.5, 0.2242]], "relaxed_in": "r²SCAN", "starting_structure": "a calculated one from the Materials Project"}, "values": {"sites": {"V": {"Vzz_1e21_V_per_m2": -2.97, "asymmetry": 0.86, "Vzz_axis": "at 34° to its shortest bond (to P)", "isotope": "51V", "quadrupole_coupling_size_MHz": 3.74, "highest_NQR_line_MHz": 0.737}, "Mn1": {"Vzz_1e21_V_per_m2": -3.86, "asymmetry": 0.83, "isotope": "55Mn", "quadrupole_coupling_size_MHz": 30.8, "highest_NQR_line_MHz": 8.37}, "Mn2": {"Vzz_1e21_V_per_m2": 3.44, "asymmetry": 0.58, "isotope": "55Mn", "quadrupole_coupling_size_MHz": 27.4, "highest_NQR_line_MHz": 7.79}, "Mn3": {"Vzz_1e21_V_per_m2": -2.39, "asymmetry": 0.18, "isotope": "55Mn", "quadrupole_coupling_size_MHz": 19.1, "highest_NQR_line_MHz": 5.68}, "P1": {"Vzz_1e21_V_per_m2": -2.94, "asymmetry": 0.32}, "P2": {"Vzz_1e21_V_per_m2": -4.47, "asymmetry": 0.54}, "P3": {"Vzz_1e21_V_per_m2": 1.47, "asymmetry": 0.23}, "P4": {"Vzz_1e21_V_per_m2": 4.05, "asymmetry": 0.98}}}, "ground_state": {"method": "r²SCAN", "program": "dft", "energy_above_hull_meV_per_atom": 10, "magnetic_order": "antiferromagnetic"}, "notes_on_the_results": {"notes": ["By Löwdin's projections, V's d orbitals hold 4.06 electrons, and dxy + dx²−y² − (dxz + dyz)/2 − dz² is −0.09, with z along the axis of Vzz. These counts move charge from anions to cations, so they compare only between sites with like neighbours, and to about 0.03 electron. A positive imbalance makes Vzz more positive, but uneven p orbitals, which aren't counted, often outweigh it.", "At Mn1, Mn2, Mn3, P1, P2, P3 and P4, a coarser mesh of k-points may change the gradient by up to a quarter, or by 0.04 × 10²¹ V/m² where it is small.", "Where the asymmetry is near 1, Vzz's sign and axis say little."]}, "run_times": {"this_property": ["r²SCAN single point with electric field gradients, 2 runs (16 atoms, spin-polarised): 44 s (396 k-points) and 1.8 min (864 k-points) on 16 vCPUs (AMD EPYC).", "r²SCAN single point (16 atoms, 480 k-points, spin-polarised): 77 s on 16 vCPUs (AMD EPYC).", "Together these used 61 vCPU-minutes."]}}